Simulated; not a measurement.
{"formula": "La2NiRh4P3", "space_group": "P-4m2", "property": "magnetic ground state among collinear orders", "method": {"name": "r²SCAN", "program": "dft", "known_error": "On metals of V to Ni other than oxides and halides in our tests, it told rightly whether a magnet has a net moment or is an antiferromagnet in 82 of 96, made strong magnets' net moments 14% too large on average, and gave moments to 13 of 22 that have no magnetic order. Its competing phases and elements may have used any of our builds. Put on one zero, their energies agreed within 0.13 meV per atom in nine of ten, but about one magnetic run in fifty ended in another state."}, "notes": ["The moments are spins alone, and a site's is that within a sphere whose radius is about 0.4 of its atom's shortest bond.", "A label such as Rh1 counts that element's sites, in the structure's order.", "Moments that are too large can reverse the polarisation's sign, as they do in iron.", "In our tests r²SCAN made most magnetic metals' net moments too large, a few by over half. A weak moment can be several times too large, and even a large one may not be real."], "caution": "Some of these results are doubtful; see the notes after them.", "values": {"magnetic_order": "ferromagnetic", "kind_of_order_is_decided_in_this_method": false, "net_moment_μB_per_formula_unit": 0.7, "magnetisation_T": 0.049, "site_moments_μB": {"Ni": 0.61, "Rh1": -0.07, "Rh2": -0.08, "Rh3": 0.15}, "spin_polarisation_at_fermi_level_percent": -35, "list_of_orders": [{"order": "parallel spins", "energy_meV_per_magnetic_atom": 0}, {"order": "spins opposed in none of the Ni–Ni pairs at 4.15 Å and all at 9.77 Å", "energy_meV_per_magnetic_atom": 3.1}, {"order": "spins opposed in 1/4 of the Ni–Ni pairs at 4.15 Å and none at 9.77 Å", "energy_meV_per_magnetic_atom": 12.9}, {"order": "spins opposed in half of the Ni–Ni pairs at 4.15 Å and none at 9.77 Å (0.4 μB on Ni)", "energy_meV_per_magnetic_atom": 17.1}]}, "structure": {"cell": {"a": 4.15, "c": 9.771}, "sites": [["La", "2g", 0, 0.5, 0.2415], ["Ni", "1a", 0, 0, 0], ["Rh", "1c", 0.5, 0.5, 0.5], ["Rh", "1d", 0, 0, 0.5], ["Rh", "2g", 0, 0.5, 0.8756], ["P", "1b", 0.5, 0.5, 0], ["P", "2g", 0, 0.5, 0.6353]], "relaxed_in": "r²SCAN", "starting_structure": "a calculated one from the Alexandria database"}, "ground_state": {"method": "r²SCAN", "program": "dft", "energy_above_hull_meV_per_atom": 66}, "notes_on_the_results": {"notes": ["By their coarse meshes of k-points, the list's energies can be several meV off.", "The polarisation is averaged over about 0.1 eV, and is negative since it favours the minority spin.", "The magnetic order is undecided, since the lowest states are too close to rank with confidence. One of them has opposed spins and no net moment, and the values are for another.", "This is the lowest state found from eight collinear starts. The list's distances and energies, per Ni, are from rougher runs with fewer k-points, on the structure relaxed from parallel spins. With the full k-points, and relaxed only where that promised a gain, the best other state lies 3.1 meV per Ni higher. The list leaves out further states, from +17.2 up."]}}